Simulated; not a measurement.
{"formula": "HgMnCl4", "space_group": "R-3m", "property": "electric field gradients and quadrupole couplings", "method": {"name": "r²SCAN+U+rVV10 (U = 1.7 eV on Mn)", "program": "dft", "known_error": "These runs use the DFT code's usual PAW data, as the ground state did."}, "notes": ["The gradients are for atoms at rest. Vzz is the tensor's principal value of largest size. A coupling is the size of eQVzz/h, for the isotope's tabulated quadrupole moment Q (Stone, IAEA, INDC(NDS)-0833, 2021). A site's number counts its element's sites in the structure's order.", "Spin–orbit coupling is left out, which can move the gradients at and beside Hg. In our tests it moved some heavy elements' by next to nothing, and Bi's in Bi₂Se₃ by over half.", "We haven't compared a gradient at Hg with measurement, so the known error doesn't cover it.", "The gradients are those of the magnetic state, whose order, uneven filling of the orbitals or slight distortion can give a site a gradient or an asymmetry that the structure's symmetry forbids. Where it makes a site's atoms differ, the largest is given. An NQR line leaves out the hyperfine field of that order, which would split it.", "The remaining notes are on the crystal's structure and ground state.", "In our tests on five chlorides and bromides, the gap in r²SCAN with a U was up to 1.5 eV too narrow.", "r²SCAN+U+rVV10 can choose the wrong magnetic order, or give one to a crystal that really has none."], "caution": "The crystal's structure or ground state is in some doubt; see the notes after the results.", "values": {"sites": {"Hg": {"Vzz_1e21_V_per_m2": 0.075, "asymmetry": 0.0, "Vzz_axis": "along c", "isotope": "201Hg", "quadrupole_coupling_size_MHz": 0.699, "highest_NQR_line_MHz": 0.35}, "Mn": {"Vzz_1e21_V_per_m2": 1.49, "asymmetry": 0.0, "isotope": "55Mn", "quadrupole_coupling_size_MHz": 11.9, "highest_NQR_line_MHz": 3.57}, "Cl1": {"Vzz_1e21_V_per_m2": -3.53, "asymmetry": 0.0, "isotope": "35Cl", "quadrupole_coupling_size_MHz": 6.98, "highest_NQR_line_MHz": 3.49}, "Cl2": {"Vzz_1e21_V_per_m2": -1.33, "asymmetry": 0.0, "isotope": "35Cl", "quadrupole_coupling_size_MHz": 2.64, "highest_NQR_line_MHz": 1.32}}}, "structure": {"cell": {"a": 3.787, "c": 35.011}, "sites": [["Hg", "3a", 0, 0, 0], ["Mn", "3b", 0, 0, 0.5], ["Cl", "6c", 0, 0, 0.2051], ["Cl", "6c", 0, 0, 0.377]], "relaxed_in": "r²SCAN+U+rVV10 (U = 1.7 eV on Mn)", "starting_structure": "a calculated one, made by putting other elements into a structure from the Materials Project or the Crystallography Open Database and relaxing it with the learned potential PET-OMat"}, "ground_state": {"method": "r²SCAN+U+rVV10", "program": "dft", "energy_above_hull_meV_per_atom": 22, "magnetic_order": "ferromagnetic", "kind_of_order_is_decided_in_this_method": false}, "notes_on_the_results": {"notes": ["The remaining notes are on the crystal's structure and ground state.", "The magnetic order is undecided, since the lowest states are too close to rank with confidence."]}, "run_times": {"this_property": ["r²SCAN+U+rVV10 single point with electric field gradients (6 atoms, 338 k-points, spin-polarised): 22 s on 4 vCPUs (Intel Xeon)."]}}